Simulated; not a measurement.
{"formula": "Cs3Ag2Br6", "space_group": "I4/mmm", "property": "relaxed structure and formation energy", "method": {"name": "r²SCAN+rVV10", "program": "dft"}, "notes": ["A learned potential took the relaxation's first steps, and DFT finished it. No distortion of lower symmetry was looked for, except any that an order of spins or orbitals brings, so the crystal may be unstable against one.", "The hull is built from a list of measured and predicted phases of these elements, in the same method. Most of those were relaxed by a learned potential and then loosely by DFT, which in a few left the potential's cell as it was.", "In our tests the cohesive energies of 22 transition metals missed by 0.4 eV per atom on average, and a compound carries its elements' errors in proportion.", "The states at the Fermi level are averaged over about 0.1 eV.", "A label such as Cs1 counts that element's sites, in the structure's order.", "The formation energy is relative to bcc Cs, fcc Ag and solid Br₂.", "Our list of phases has no other structure of this formula, so none was compared."], "caution": "Some of these results are doubtful; see the notes after them.", "structure": {"cell": {"a": 5.261, "c": 28.997}, "sites": [["Cs", "2a", 0, 0, 0], ["Cs", "4e", 0, 0, 0.1801], ["Ag", "4e", 0, 0, 0.3976], ["Br", "4e", 0, 0, 0.3031], ["Br", "8g", 0, 0.5, 0.0853]], "relaxed_in": "r²SCAN+rVV10", "before_relaxation": {"source": "a calculated one from the Alexandria database", "space_group": "I4/mmm", "cell": {"a": 5.355, "c": 30.023}, "sites": [["Cs", "2a", 0, 0, 0], ["Cs", "4e", 0, 0, 0.1818], ["Ag", "4e", 0, 0, 0.3968], ["Br", "4e", 0, 0, 0.3042], ["Br", "8g", 0, 0.5, 0.0852]]}}, "values": {"formation_energy_eV_per_atom": -1.316, "energy_above_hull_meV_per_atom": 16, "cohesive_energy_eV_per_atom": 2.91, "band_gap_eV": 0.0, "states_at_fermi_level_per_eV_per_atom": 0.14, "unenhanced_sommerfeld_coefficient_mJ_per_K2_per_mol_of_atoms": 0.32, "density_g_per_cm3": 4.53, "volume_Å3_per_atom": 36.49, "magnetic_order": "none", "dimensions_of_bonding": 3, "is_polar": false, "nearest_neighbours_Å": {"Ag–Br": 2.68, "Cs–Br": 3.57}, "neighbours": {"Cs1": "8 Br at 3.61 Å [distorted CsBr₈ cube]", "Cs2": "9 Br (1 at 3.57, 4 at 3.75 and 4 at 3.81 Å)", "Ag": "5 Br (4 at 2.68 and 1 at 2.74 Å) [AgBr₅ square pyramid]", "Br1": "1 Ag at 2.74 Å and 5 Cs (1 at 3.57 and 4 at 3.75 Å)", "Br2": "2 Ag at 2.68 Å (159° apart) and 4 Cs (2 at 3.61 and 2 at 3.81 Å)"}, "lowest_mixture_of_other_formulas": [{"formula": "CsAgBr3", "space_group": "Pm-3m", "share_of_atoms": 0.455, "formation_energy_eV_per_atom": -1.103, "structure_is_from": "the Materials Project"}, {"formula": "CsAgBr2", "space_group": "Cmcm", "share_of_atoms": 0.364, "formation_energy_eV_per_atom": -1.254, "structure_is_from": "the Materials Project"}, {"formula": "CsBr", "space_group": "Pm-3m", "share_of_atoms": 0.182, "formation_energy_eV_per_atom": -2.06, "structure_is_from": "the Materials Project"}], "energy_above_that_mixture_meV_per_atom": 16}, "notes_on_the_results": {"notes": ["Through its 5 Br, Ag shares corners with 4 Ag (Ag–Br–Ag 159°). That count leaves out Cs.", "The relaxed crystal is itself among the listed phases, one from Alexandria.", "No lower state came from starting with parallel or opposed spins. The first, coarse run had moments, which died in the relaxation.", "By the formula's charges, there are holes on its Ag or its anions, which r²SCAN+rVV10 may spread too far. So the real crystal may have moments or a gap, as most other salts with such holes do in our calculations."], "on_the_method": {"known_error": "On compounds with a large volume per atom in our tests, it missed measured formation enthalpies by 0.06 eV per atom and volumes by 1.7% on average. Its competing phases and elements may have used any of our builds. Put on one zero, their energies agreed within 0.13 meV per atom in nine of ten, but about one magnetic run in fifty ended in another state."}}, "run_times": {"relaxation_and_ground_state": ["The learned potential PET-MAD, first guess at the structure, which DFT may not use (11 atoms): 8 s on 4 vCPUs (AMD EPYC).", "r²SCAN+rVV10 single point, 7 runs (11 atoms): from 11 s (49 k-points, light settings) to 23 s (49 k-points, spin-polarised, light settings) on 4 vCPUs (Intel Xeon), summing to 1.9 min.", "r²SCAN+rVV10 single point, 4 runs (22 atoms, spin-polarised, light settings): from 9 s (36 k-points) to 19 s (32 k-points) on 16 vCPUs (Intel Xeon), summing to 58 s.", "r²SCAN+rVV10 relaxation, 3 runs (11 atoms): from 14 s (256 k-points, 2 steps) to 31 s (100 k-points, spin-polarised, 6 steps) on 16 vCPUs (Intel Xeon), summing to 75 s.", "r²SCAN+rVV10 single point with band energies (11 atoms, 128 k-points, bands at 91 k-points): 12 s on 16 vCPUs (Intel Xeon).", "Together these used 47 vCPU-minutes."]}}